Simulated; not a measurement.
{"formula": "Sn3S4", "space_group": "C2/m", "property": "infrared spectrum", "method": {"name": "r²SCAN+rVV10, from the harmonic vibrations at Γ and the Born charges, with the response to a field in r²SCAN", "program": "dft", "known_error": "In our tests of r²SCAN on 200 measured infrared and Raman lines of 41 crystals, half of the frequencies were within 1.6% and nine in ten within 7%, soft ones worst, but no intensity was compared with a measurement."}, "notes": ["By symmetry, the optical modes are 6Ag + 3Bg, seen in Raman spectra alone; and 3Au + 6Bu, seen in infrared spectra alone.", "Only a few kinds of bond are examined in naming a mode's motion, so it may also stretch others.", "The lines are at their harmonic, transverse frequencies. Stability away from Γ wasn't calculated. Intensities are areas, averaged over directions and for a mole of the formula as it's written. A relative one has the largest as 100, and is null where symmetry forbids the line. Brackets give the direction of the field that is absorbed. Only the main shares of the kinetic energy are given.", "The values leave out spin–orbit coupling."], "caution": "The crystal's structure or ground state is in some doubt; see the notes after the results.", "values": {"infrared_active_lines": 9, "strongest_line_cm-1": 206, "its_intensity_km_per_mol": 1560, "total_intensity_km_per_mol": 4951, "highest_polar_longitudinal_frequency_cm-1": 330, "lines": [{"frequency_cm-1": 48, "symmetry": "Au (∥ b)", "relative_intensity": 4, "raman_active": false, "kinetic_energy": "Sn 83%, S 17%"}, {"frequency_cm-1": 49, "symmetry": "Ag", "relative_intensity": null, "raman_active": true, "kinetic_energy": "Sn 96%"}, {"frequency_cm-1": 70, "symmetry": "Bg", "relative_intensity": null, "raman_active": true, "kinetic_energy": "Sn 91%"}, {"frequency_cm-1": 70, "symmetry": "Bu (⊥ b)", "relative_intensity": 20, "raman_active": false, "kinetic_energy": "Sn 82%, S 18%"}, {"frequency_cm-1": 103, "symmetry": "Bu (⊥ b)", "relative_intensity": 40, "raman_active": false, "kinetic_energy": "S 81%, Sn 19%"}, {"frequency_cm-1": 120, "symmetry": "Ag", "relative_intensity": null, "raman_active": true, "kinetic_energy": "S 90%"}, {"frequency_cm-1": 129, "symmetry": "Bu (⊥ b)", "relative_intensity": 10, "raman_active": false, "kinetic_energy": "Sn 79%, S 21%"}, {"frequency_cm-1": 134, "symmetry": "Ag", "relative_intensity": null, "raman_active": true, "kinetic_energy": "Sn 81%, S 19%"}, {"frequency_cm-1": 181, "symmetry": "Bu (⊥ b)", "relative_intensity": 51, "raman_active": false, "kinetic_energy": "S 76%, Sn 24%", "motion": "stretches Sn–S"}, {"frequency_cm-1": 193, "symmetry": "Bg", "relative_intensity": null, "raman_active": true, "kinetic_energy": "S 100%", "motion": "stretches Sn–S"}, {"frequency_cm-1": 197, "symmetry": "Ag", "relative_intensity": null, "raman_active": true, "kinetic_energy": "S 95%", "motion": "stretches Sn–S"}, {"frequency_cm-1": 206, "symmetry": "Au (∥ b)", "relative_intensity": 100, "raman_active": false, "kinetic_energy": "S 69%, Sn 31%", "motion": "stretches Sn–S"}, {"frequency_cm-1": 244, "symmetry": "Bg", "relative_intensity": null, "raman_active": true, "kinetic_energy": "S 91%", "motion": "stretches Sn–S"}, {"frequency_cm-1": 248, "symmetry": "Au (∥ b)", "relative_intensity": 0, "raman_active": false, "kinetic_energy": "S 87%", "motion": "stretches Sn–S"}, {"frequency_cm-1": 265, "symmetry": "Bu (⊥ b)", "relative_intensity": 41, "raman_active": false, "kinetic_energy": "S 70%, Sn 30%", "motion": "stretches Sn–S"}, {"frequency_cm-1": 281, "symmetry": "Ag", "relative_intensity": null, "raman_active": true, "kinetic_energy": "S 97%", "motion": "stretches Sn–S"}, {"frequency_cm-1": 287, "symmetry": "Bu (⊥ b)", "relative_intensity": 51, "raman_active": false, "kinetic_energy": "S 81%, Sn 19%", "motion": "stretches Sn–S"}, {"frequency_cm-1": 308, "symmetry": "Ag", "relative_intensity": null, "raman_active": true, "kinetic_energy": "S 95%", "motion": "stretches Sn–S"}]}, "structure": {"cell": {"a": 15.052, "b": 3.766, "c": 6.293, "beta": 108.37}, "sites": [["Sn", "2a", 0, 0, 0], ["Sn", "4i", 0.2588, 0, 0.2745], ["S", "4i", 0.1462, 0, 0.8425], ["S", "4i", 0.4189, 0, 0.7339]], "relaxed_in": "r²SCAN+rVV10", "starting_structure": "a calculated one from the Alexandria database"}, "ground_state": {"method": "r²SCAN+rVV10", "program": "dft", "energy_above_hull_meV_per_atom": 90, "magnetic_order": "none"}, "notes_on_the_results": {"notes": ["The Born charges, as means over directions and each element's atoms, are 3.99 for Sn and −2.99 for S. A line's dipole needn't follow from the mean Born charges, since their principal values run from 2.67 to 6.75 for Sn and from −4.51 to −1.43 for S.", "The remaining notes are on the crystal's structure and ground state.", "In r²SCAN+rVV10, a gap as narrow as this crystal's is often half the real one, or less."]}, "run_times": {"this_property": ["r²SCAN+rVV10 finite-difference Γ-point phonons with their ground state (7 atoms, 225 k-points): 45 s on 16 vCPUs (AMD EPYC).", "r²SCAN DFPT permittivity and Born charges with their ground state (7 atoms, 225 k-points, 450-point k-mesh for the density and further k-points of its own for the field's response): 4.0 min on 4 vCPUs (Intel Xeon Platinum 8488C).", "Together these used 28 vCPU-minutes."]}}